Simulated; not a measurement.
{"formula": "SeOF2", "space_group": "Pca2_1", "property": "Bader charges", "method": {"name": "r²SCAN+rVV10, with Bader's analysis of the density", "program": "our DFT code", "known_error": "In our tests on over 100 crystals, our DFT code's and VASP's mean charges of an element differed by 0.01 e in the median, and by about 0.3 e at most, in perchlorates, where our DFT code's match a calculation with all the electrons."}, "notes": ["A Bader charge is not an oxidation state: in a salt it's usually smaller, and in an alloy it also counts how the atoms share the space.", "Our own script averages the atoms' charges, and gives any maximum of the density on a bond between two like atoms of a non-metal or metalloid to those atoms.", "The remaining notes are on the crystal's structure and ground state.", "In a crystal of molecules, the gap in r²SCAN+rVV10 was typically 35 to 45% narrower than by G₀W₀ in our tests."], "structure": {"cell": {"a": 5.488, "b": 7.387, "c": 6.062}, "sites": [["Se", "4a", 0.0385, 0.1881, 0], ["O", "4a", 0.2529, 0.088, 0.1362], ["F", "4a", 0.1251, 0.7174, 0.7205], ["F", "4a", 0.1737, 0.3956, 0.9456]], "relaxed_in": "r²SCAN+rVV10", "starting_structure": "a measured one from the Crystallography Open Database"}, "values": {"mean_charges_e": {"Se": 2.31, "O": -1.08, "F": -0.61}, "mean_basin_volumes_Å3": {"Se": 13.2, "O": 15.6, "F": 15.9}}, "ground_state": {"method": "r²SCAN+rVV10", "program": "our DFT code", "energy_above_hull_meV_per_atom": 0, "magnetic_order": "none"}, "notes_on_the_results": {"notes": ["The remaining notes are on the crystal's structure and ground state.", "Its volume ends 7% smaller than in the measured structure from which it began. The calculation leaves out thermal and zero-point expansion."]}, "run_times": {"this_property": ["Our DFT code, r²SCAN+rVV10 single point with Bader charges (16 atoms, 160 k-points): 43 s on 4 vCPUs (Intel Xeon)."]}}